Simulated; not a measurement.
{"formula": "V2MoB2", "space_group": "P4/mbm", "property": "plasma frequency and Fermi velocity", "method": {"name": "r²SCAN", "program": "The DFT code and BoltzTraP2 26.3.1", "known_error": "In our tests on 28 metals, its plasma frequencies missed the measured ones by 13% in the median and were mostly too high, most of all in the magnets Fe and FeSn, at 1.7 and 2.6 times the measured."}, "notes": ["BoltzTraP2 interpolated the bands from 1212 irreducible k-points. The sums over the Fermi surface are at 300 K, without spin–orbit coupling. The plasma frequency is Drude's, unscreened. All electrons are taken to have one mean free path λ, which isn't calculated. Correlations that make electrons heavier are left out."], "structure": {"cell": {"a": 5.834, "c": 3.042}, "sites": [["V", "4g", 0.1764, 0.6764, 0], ["Mo", "2b", 0, 0, 0.5], ["B", "4h", 0.3904, 0.8904, 0.5]], "relaxed_in": "r²SCAN", "starting_structure": "a calculated one from the Alexandria database"}, "values": {"plasma_frequency_eV": 3.83, "rms_fermi_velocity_1e5_m_per_s": 4.11, "resistivity_times_mean_free_path_1e-16_ohm_m2": 14.5, "lowest_plasma_frequency_eV": 3.55, "highest_plasma_frequency_eV": 4.34, "resistivity_times_mean_free_path_along_best_axis_1e-16_ohm_m2": 10.9, "resistivity_times_mean_free_path_along_worst_axis_1e-16_ohm_m2": 17.2}, "ground_state": {"method": "r²SCAN", "program": "dft", "energy_above_hull_meV_per_atom": 58, "magnetic_order": "none"}, "notes_on_the_results": {"notes": ["The plasma frequency is 3.55 eV in the ab plane and 4.34 along c, with a root mean square of 3.83. On their own k-mesh, these sums have 0.34 states per eV and atom at the Fermi level.", "The resistivity times λ is 17.2 × 10⁻¹⁶ Ω m² in the ab plane and 10.9 along c, with a harmonic mean of 14.5."]}, "run_times": {"this_property": ["r²SCAN single point with band energies (10 atoms, 448 k-points, bands at 90 k-points): 13 s on 4 vCPUs (AMD EPYC).", "r²SCAN single point with band energies, 6 runs (10 atoms, 448 k-points): from 6 s (bands at 200 k-points) to 14 s (bands at 1,212 k-points) on 16 vCPUs (AMD EPYC), summing to 52 s.", "BoltzTraP2, band interpolation and Boltzmann transport, 4 runs (10 atoms, 6 bands): from 4 s (90 irreducible k-points) to 14 s (1,212 irreducible k-points) on 4 vCPUs (AMD EPYC), summing to 28 s.", "Together these used 17 vCPU-minutes."]}}